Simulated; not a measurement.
{"formula": "Cu2ZnSnSe4", "space_group": "I-4", "property": "point defect", "of": {"defect": "Sn on Zn's site"}, "method": {"name": "HSE06 supercell at one k-point, with the atoms relaxed from where r²SCAN left them after a search in PBEsol, and corrected for its size, with r²SCAN's changes of energy in a larger supercell of 96 atoms", "program": "VASP 6.6.1, with our DFT code for the band gap and the permittivities, and pydefect 0.10.1 for the correction", "known_error": "This sort of defect wasn't checked systematically, but donors' levels deeper than 0.1 eV were 0.3 eV from measured ones on average, and anion vacancies' 0.5 eV; those tests had no larger supercell, no relaxation in the hybrid and no host whose gap r²SCAN closes."}, "notes": ["Charges from +2 to 0 were calculated, in a supercell of 48 atoms whose images lie 10.7 Å apart. There, at one mean-value k-point, away from Γ, VASP relaxed nine defect structures with PBEsol, and then, with r²SCAN, the best at each charge that the defect held. A relaxation stops, often at its first step in the second functional, once it is predicted to gain under 4 meV more in the first or 8 meV in the second, and that gain is counted. One that runs out of steps may have up to 50 meV left. The size correction (after Kumagai and Oba) uses a static permittivity of 13.8 to 13.9 by axis, from our DFT code's perturbation theory with r²SCAN. That functional gives this crystal a direct gap of only 0.07 eV, so the permittivity is a rough one, from a coarse k-mesh that avoids the points of high symmetry.", "Only the nearest neighbours are listed, so longer bonds may be left out.", "The values leave out spin–orbit coupling.", "The remaining notes are on the crystal's structure and ground state.", "r²SCAN puts Cu's and Ag's filled d levels too high, so such a compound's gap is typically 0.6 to 1.1 eV too narrow, and can close."], "caution": "Some of these results are doubtful; see the notes after them.", "structure": {"cell": {"a": 5.699, "c": 11.383}, "sites": [["Cu", "2a", 0, 0, 0], ["Cu", "2c", 0, 0.5, 0.25], ["Zn", "2b", 0, 0, 0.5], ["Sn", "2d", 0, 0.5, 0.75], ["Se", "8g", 0.2332, 0.2591, 0.1201]], "relaxed_in": "r²SCAN", "starting_structure": "a calculated one from the Materials Project"}, "values": {"host_band_gap_eV": 0.99, "stable_charges": [2, 1, 0], "further_charges_may_be_stable": true, "transition_levels": [{"charges": "+2/+1", "above_valence_band_eV": 0.56, "below_conduction_band_eV": 0.43}, {"charges": "+1/0", "above_valence_band_eV": null, "below_conduction_band_eV": null}], "capture_of_a_carrier": {"charge_before": 1, "captures": "hole", "zero_phonon_line_eV": 0.56, "relaxation_energy_eV": 0.32, "mean_phonon_energy_meV": 20, "huang_rhys_factor": 16.4, "classical_barrier_to_nonradiative_capture_eV": 0.04, "emission_peak_if_radiative_eV": null, "emission_width_at_300_K_eV": null}}, "ground_state": {"method": "r²SCAN", "program": "our DFT code", "energy_above_hull_meV_per_atom": 6, "magnetic_order": "none"}, "notes_on_the_results": {"notes": ["VASP then relaxed the perfect cell and three of the defect's structures in HSE06, on the same lattice. The perfect cell's atoms moved by up to 0.03 Å, which gained 0.13 eV, and the defect's structures were given the same moves beforehand. The valence-band top is the perfect cell's highest level, moved by r²SCAN's step from its k-point to the true top. The gap of 0.99 eV is HSE06's by our DFT code on r²SCAN's structure, plus the 0.21 eV by which relaxing widened it at the cell's k-point.", "A carrier that is widely spread in r²SCAN isn't shown to be localised in the hybrid. In so small a cell its exchange with itself and the size correction then make its level too deep, so that isn't settled.", "With r²SCAN, VASP also relaxed the states that are stable or nearly so in a larger supercell, of 96 atoms whose images lie 13.4 Å apart, and corrected them likewise. That changed their energies by −0.01 eV at +2, −0.01 eV at +1 and +0.01 eV at 0. HSE06 wasn't run in that cell, and its energies at those charges are given the same changes.", "As the Fermi level rises through the gap, the defect's charge goes from +2 to +1, then 0. (+2/+1) lies 0.56 eV above the valence-band top and 0.43 eV below the conduction-band bottom. (+1/0) isn't settled, and came out 0.77 eV above the valence-band top and 0.22 eV below the conduction-band bottom. No negative state was found to be stable in the gap.", "Counting from the valence-band top, the study from r²SCAN's energies, in HSE06's gap of 0.78 eV on r²SCAN's structure, has (+2/+1) at 0.52 eV; (+1/0) not settled.", "At a charge of +2, it has 4 Se at 2.57 Å, where Zn had 4 Se at 2.46 Å. At a charge of +1, with one unpaired electron and 79% of the atoms' spin on one Sn and four Se, it has 4 Se at 2.70 Å, where Zn had 4 Se at 2.46 Å. At a charge of 0, it has 4 Se at 2.77 to 2.91 Å and 1 Cu at 3.31 Å, where Zn had 4 Se at 2.46 Å, and lies 0.8 Å off the site.", "The defect's own relaxation in HSE06 gained 0.02 eV at +2, 0.02 eV at +1 and 0.02 eV at 0.", "At a charge of +1 the defect can capture a hole from the valence-band top, which frees 0.56 eV. The atoms then move, by 3.0 amu^½ Å in mass-weighted distance, and give 0.32 eV to phonons, so the emission peaks at 0.24 eV. Of that relaxation, 0.03 eV is the correction for the cell's size, mostly for the ions' polarisation beyond it. The motion and its forces are only those within the cell. By the forces that set off that motion, the phonons' mean energy is 20 meV, and so the Huang–Rhys factor is 16. That makes the band 0.19 eV wide at half its height in the cold, and 0.31 eV at 300 K. The two states' parabolas cross 0.04 eV up, which is the classical barrier to capture without light. Any error in HSE06's gap passes into these energies. Stiff modes rule the phonons' mean energy, so the Huang–Rhys factor is a lower bound. By these energies so much of what the capture frees goes to phonons that it would hardly give light, so its peak and width are only for information. In our one test, HSE06 put the emission of C in GaN 0.6 eV too low.", "No run was made at a negative charge, since the search stops where PBEsol shows no level of the defect's own for more electrons, so such a state isn't ruled out. Not every starting structure settled in the search for a distortion that traps an electron at a charge of +2, so a lower state at a charge of +1 may have been missed."]}, "run_times": {"this_property": ["Our DFT code, r²SCAN single point (8 atoms, 4×4×4 k-mesh): 9 s on 4 vCPUs (AMD EPYC).", "Our DFT code, HSE06 single point with band energies, 2 runs (8 atoms, 75 k-points): 54 s (bands at 1 k-point) and 71 s (bands at 3 k-points) on 16 vCPUs (AMD EPYC).", "Our DFT code, HSE06 single point (8 atoms, 75 k-points): 39 s on 16 vCPUs (AMD EPYC).", "Our DFT code, r²SCAN single point with band energies (8 atoms, 5×5×5 k-mesh, bands at 4 k-points): 10 s on 4 vCPUs (AMD EPYC).", "Our DFT code, r²SCAN DFPT permittivity and Born charges with their ground state (8 atoms, 4×4×4 k-mesh): 3.3 min on 16 vCPUs (AMD EPYC).", "Our DFT code, r²SCAN DFPT Γ-point phonons with their ground state (8 atoms, 4×4×4 k-mesh): 13 min on 16 vCPUs (AMD EPYC).", "pydefect, finite-size charge corrections, 12 runs: 2 to 5 s each on 4 vCPUs, summing to 31 s.", "Its runs, timed or not, include those on the perfect crystal, and the semilocal search for the defect's structures."]}}